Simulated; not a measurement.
{"formula": "LiNb3O8", "space_group": "Cmcm", "property": "band gap", "method": {"name": "HSE06, without phonons or spin–orbit coupling, but for the values that name the coupling", "program": "dft"}, "notes": ["Coordinates of k are in the reciprocal axes of the conventional cell."], "structure": {"cell": {"a": 3.804, "b": 20.675, "c": 8.832}, "sites": [["Li", "4c", 0, 0.0139, 0.25], ["Nb", "4c", 0, 0.2596, 0.25], ["Nb", "8f", 0, 0.1274, 0.5562], ["O", "4c", 0, 0.788, 0.25], ["O", "4c", 0, 0.9208, 0.25], ["O", "8f", 0, 0.0645, 0.0746], ["O", "8f", 0, 0.2039, 0.0919], ["O", "8f", 0, 0.3469, 0.0909]], "relaxed_in": "r²SCAN", "starting_structure": "a guess, made by putting other elements into another crystal's structure, and relaxing or resizing it with learned potentials"}, "values": {"band_gap_eV": 4.15, "gap_type": "indirect", "valence_top_at": "zone-boundary point k = (0.5, 0.5, 0.5)", "conduction_bottom_at": "Γ", "least_direct_gap_eV": 4.2, "least_direct_gap_at": "Γ", "band_gap_with_spin_orbit_eV": 4.15}, "measured": ["Measured on LiNb3O8 (P21/c): band gap 3.89 eV (powder, optical absorption edge).", "Measured on LiNb3O8 (P21/c): band gap 3.71 eV (powder, diffuse reflectance)."], "ground_state": {"method": "r²SCAN", "program": "dft", "energy_above_hull_meV_per_atom": 36, "band_gap_eV": 3.14, "magnetic_order": "none"}, "notes_on_the_results": {"notes": ["Spin–orbit coupling doesn't change the gap in r²SCAN on this structure, and so is taken not to change HSE06's.", "The remaining notes are on the crystal's structure and ground state.", "The crystal lies 36 meV per atom above another structure of this formula, a measured one (COD 9015591) in space group P2_1/c."], "on_the_method": {"known_error": "In our tests on 35 oxides of early transition metals to which it gave over 4 eV, HSE06's gap was always wider than the measured one, mostly an edge of absorption, by 1.0 eV on average."}}, "run_times": {"this_property": ["HSE06 single point with band energies (24 atoms, 36 k-points, bands at 3 k-points): 40 s on 16 vCPUs (AMD EPYC).", "r²SCAN+SOC single point with band energies (24 atoms, 36 k-points, with a search for the band edges over many further k-points): 12 s on 16 vCPUs (AMD EPYC).", "Together these used 14 vCPU-minutes.", "Of these, the runs added for a study of the band edges with spin–orbit coupling (methods run: r²SCAN+SOC) used 3.2 vCPU-minutes.", "A calculation may also rest on runs that weren't added for it."]}}